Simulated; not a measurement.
{"material": "amorphous Ta₀.₈La₀.₂O₂.₃ on GaN", "family": "amorphous insulators on GaN and silicon carbide", "design": {"channel": "GaN", "host": "Ta", "guest": "La", "share": 0.2, "nitrogen": 0}, "what": "one cell of amorphous Ta₀.₈La₀.₂O₂.₃", "formula": "La6Ta24O69", "method": "Quenched from the melt with the learned potential PET-MAD, which also gave the vibrations, and relaxed with its cell in r²SCAN (our DFT code). The gap with vibrations is from one snapshot, so its difference from the gap at rest is noisy. A gap is at Γ. It passes over one filled level for every 20 anions, and up to as many empty ones that are spread over fewer than ten atoms. The optical permittivity is from r²SCAN in VASP.", "check_against_measurements": {"summary": "Barriers for holes were compared with 18 photoemission values from three groups, mostly of simple oxides on GaN. A change of insulator within one group's values was 0.63 eV off, against 1.03 eV for predicting no change, but among the metal oxides alone it was hardly better than predicting no change. Barriers for electrons failed the same check (1.6 eV off, no better than no change), and oxynitrides, the interface's own dipole and the other properties are unchecked.", "properties": {"barrier for holes": {"bar": "missed, with an error in a change of 0.63 eV, where 0.5 was allowed and predicting no change gives 1.03", "least_change_taken_as_resolved": "0.65 eV"}}, "failed": {"barrier for electrons": "an error in a change of 1.63 eV, against a bar of 0.50 and 1.60 for predicting no change"}}, "known_limit": "Against 12 measured cases on GaN and SiC, ten of this method's conduction edges were within about 0.8 eV, as often high as low. MgO's was about 3 eV too low, and that of an oxide of Al and Ti 1.5 eV too high. So a change in the barrier for electrons between insulators was no better than predicting none.", "caveats": ["By our own rule, a cell is partly crystallised if its cations' strongest Bragg peak is over half a perfect crystal's. Glassy ones have 0.15 to 0.4 of it, and some lie between.", "The hybrid's gaps of these glasses can miss those of real films by about 2 eV either way. Silica's is 9.9 eV against a measured 8.9 (Afanas'ev and Stesmans, 2000), and MgO's barriers on GaN are 2.3 eV for holes and 0.1 for electrons, against a measured 1.2 and 2.8 (Supardan and colleagues, 2019)."], "quench_ps": 13.8, "partly_crystallised": false, "density_g_cm3": 6.905, "optical_permittivity_zz": 4.024, "gap_ev": {"r2scan": 4.03, "hse06": 5.111, "dielectric_dependent_pbe0": 5.865, "dielectric_dependent_pbe0_with_vibrations": 5.605}, "cations": {"La": {"anions_around": 7.167, "median_bond_angstrom": 2.467}, "Ta": {"anions_around": 5.708, "median_bond_angstrom": 1.964}}, "largest_force_left_ev_angstrom": 0.059, "structure_from_learned_potential": {"lattice_angstrom": [[11.422, 0.0, 0.0], [0.0, 11.422, 0.0], [0.0, 0.0, 11.422]], "sites_fractional": [["La", 0.7686, 0.8933, 0.9712], ["O", 0.3774, 0.6324, 0.1836], ["O", 0.4928, 0.7992, 0.5382], ["O", 0.992, 0.5063, 0.9221], ["Ta", 0.9793, 0.8431, 0.2443], ["Ta", 0.3327, 0.7947, 0.6061], ["Ta", 0.6484, 0.751, 0.5493], ["Ta", 0.9514, 0.1156, 0.859], ["O", 0.3735, 0.0147, 0.1086], ["O", 0.2286, 0.7796, 0.7424], ["O", 0.243, 0.534, 0.3411], ["Ta", 0.8135, 0.2231, 0.1337], ["O", 0.1019, 0.9463, 0.2542], ["O", 0.8954, 0.9627, 0.3449], ["O", 0.3119, 0.6204, 0.5771], ["Ta", 0.0736, 0.238, 0.5901], ["Ta", 0.2584, 0.6891, 0.2966], ["O", 0.5978, 0.6995, 0.9461], ["La", 0.4541, 0.372, 0.9016], ["O", 0.5697, 0.941, 0.8941], ["O", 0.9629, 0.1811, 0.7056], ["O", 0.9916, 0.2706, 0.9313], ["O", 0.1465, 0.7083, 0.9685], ["O", 0.3408, 0.0312, 0.8929], ["O", 0.5148, 0.1775, 0.8456], ["La", 0.3727, 0.0914, 0.6932], ["O", 0.4199, 0.226, 0.0484], ["O", 0.4269, 0.8913, 0.7221], ["Ta", 0.5223, 0.7958, 0.825], ["Ta", 0.9056, 0.9818, 0.4993], ["La", 0.2002, 0.9228, 0.0178], ["O", 0.3851, 0.176, 0.4925], ["O", 0.661, 0.7638, 0.3835], ["O", 0.019, 0.8516, 0.5173], ["Ta", 0.26, 0.6634, 0.8571], ["Ta", 0.4776, 0.0753, 0.9713], ["O", 0.2753, 0.7786, 0.4333], ["Ta", 0.5925, 0.4108, 0.2187], ["O", 0.0726, 0.018, 0.8794], ["O", 0.9199, 0.3436, 0.1395], ["Ta", 0.0668, 0.38, 0.0326], ["O", 0.4248, 0.6653, 0.7531], ["O", 0.5807, 0.5895, 0.5683], ["O", 0.8781, 0.7148, 0.9151], ["O", 0.482, 0.98, 0.3365], ["O", 0.7839, 0.6236, 0.5574], ["Ta", 0.7352, 0.7143, 0.2447], ["O", 0.4277, 0.4133, 0.5049], ["O", 0.168, 0.5475, 0.7905], ["O", 0.3293, 0.8385, 0.2202], ["O", 0.8607, 0.6388, 0.143], ["O", 0.8132, 0.1694, 0.285], ["Ta", 0.7904, 0.2533, 0.438], ["O", 0.3545, 0.4133, 0.7331], ["O", 0.0363, 0.092, 0.5052], ["Ta", 0.4848, 0.9169, 0.1941], ["Ta", 0.4245, 0.5177, 0.6339], ["O", 0.1634, 0.1129, 0.0764], ["O", 0.3835, 0.7753, 0.9568], ["O", 0.5416, 0.4883, 0.0676], ["O", 0.8326, 0.4862, 0.748], ["O", 0.2243, 0.3434, 0.9895], ["O", 0.8811, 0.7287, 0.3503], ["O", 0.9807, 0.6644, 0.6841], ["O", 0.5904, 0.0142, 0.0978], ["O", 0.6834, 0.3429, 0.3412], ["Ta", 0.0033, 0.5184, 0.752], ["O", 0.2796, 0.9495, 0.5693], ["Ta", 0.3414, 0.3049, 0.4114], ["La", 0.269, 0.9959, 0.3738], ["O", 0.4476, 0.3707, 0.2772], ["Ta", 0.2631, 0.224, 0.1201], ["O", 0.7966, 0.8539, 0.5521], ["Ta", 0.7071, 0.4872, 0.6454], ["O", 0.7982, 0.8547, 0.1791], ["O", 0.6604, 0.5585, 0.2517], ["O", 0.5745, 0.7677, 0.1629], ["Ta", 0.936, 0.7062, 0.5247], ["O", 0.8549, 0.1068, 0.0276], ["O", 0.3012, 0.1928, 0.2804], ["Ta", 0.9773, 0.6606, 0.0257], ["O", 0.7235, 0.3479, 0.5657], ["O", 0.0396, 0.3971, 0.6516], ["O", 0.1371, 0.3221, 0.1842], ["O", 0.0667, 0.5272, 0.1164], ["O", 0.0276, 0.5911, 0.4701], ["O", 0.3645, 0.5577, 0.9494], ["O", 0.9382, 0.312, 0.4482], ["La", 0.0558, 0.4587, 0.322], ["O", 0.0993, 0.7149, 0.2564], ["O", 0.6667, 0.2964, 0.1104], ["Ta", 0.4725, 0.6425, 0.0515], ["O", 0.7889, 0.1081, 0.5159], ["O", 0.6488, 0.775, 0.7208], ["O", 0.5793, 0.4608, 0.7429], ["O", 0.1812, 0.3152, 0.4572], ["O", 0.8324, 0.0098, 0.8261], ["O", 0.2005, 0.196, 0.6711], ["O", 0.9955, 0.8315, 0.0779]]}, "structure_after_r2scan": {"lattice_angstrom": [[11.311, -0.076, 0.13], [-0.076, 11.258, 0.376], [0.13, 0.376, 11.874]], "sites_fractional": [["La", 0.7595, 0.9349, 0.0021], ["O", 0.3145, 0.6983, 0.1438], ["O", 0.4998, 0.8085, 0.5364], ["O", 0.9363, 0.5304, 0.9339], ["Ta", 0.003, 0.819, 0.2523], ["Ta", 0.3342, 0.7916, 0.594], ["Ta", 0.6541, 0.7492, 0.5503], ["Ta", 0.941, 0.1463, 0.8619], ["O", 0.3889, 0.9526, 0.09], ["O", 0.2129, 0.7451, 0.709], ["O", 0.2765, 0.5483, 0.3356], ["Ta", 0.8066, 0.2531, 0.1374], ["O", 0.1667, 0.8774, 0.2532], ["O", 0.9697, 0.9585, 0.3457], ["O", 0.3273, 0.6173, 0.566], ["Ta", 0.0821, 0.2421, 0.5906], ["Ta", 0.2614, 0.7112, 0.3045], ["O", 0.5536, 0.6934, 0.9608], ["La", 0.4414, 0.3641, 0.9086], ["O", 0.5577, 0.9299, 0.893], ["O", 0.9675, 0.1805, 0.704], ["O", 0.9877, 0.3196, 0.8897], ["O", 0.1056, 0.7277, 0.9201], ["O", 0.3303, 0.0295, 0.885], ["O", 0.5082, 0.1794, 0.8438], ["La", 0.3788, 0.0878, 0.6889], ["O", 0.404, 0.2006, 0.0491], ["O", 0.4151, 0.8808, 0.7214], ["Ta", 0.5136, 0.7857, 0.8185], ["Ta", 0.9296, 0.9737, 0.4926], ["La", 0.1962, 0.9151, 0.0092], ["O", 0.3897, 0.1654, 0.4847], ["O", 0.6636, 0.7375, 0.3902], ["O", 0.018, 0.8361, 0.5467], ["Ta", 0.2293, 0.6553, 0.8447], ["Ta", 0.4711, 0.0642, 0.9614], ["O", 0.2554, 0.7847, 0.4465], ["Ta", 0.5984, 0.4256, 0.2111], ["O", 0.0519, 0.0426, 0.9087], ["O", 0.9175, 0.3698, 0.1093], ["Ta", 0.07, 0.4088, 0.0169], ["O", 0.4223, 0.6486, 0.7563], ["O", 0.579, 0.583, 0.5765], ["O", 0.842, 0.7578, 0.9477], ["O", 0.4913, 0.0397, 0.3024], ["O", 0.7845, 0.6119, 0.5668], ["Ta", 0.7501, 0.7238, 0.2541], ["O", 0.4228, 0.3961, 0.5316], ["O", 0.134, 0.5095, 0.8486], ["O", 0.403, 0.8241, 0.2877], ["O", 0.8787, 0.6427, 0.1645], ["O", 0.84, 0.1696, 0.2755], ["Ta", 0.8066, 0.2506, 0.417], ["O", 0.3362, 0.4174, 0.7521], ["O", 0.048, 0.0898, 0.5172], ["Ta", 0.508, 0.9298, 0.199], ["Ta", 0.4212, 0.5095, 0.6446], ["O", 0.176, 0.0867, 0.122], ["O", 0.3408, 0.7629, 0.9235], ["O", 0.4832, 0.4871, 0.0962], ["O", 0.8163, 0.4387, 0.7368], ["O", 0.22, 0.3276, 0.986], ["O", 0.8923, 0.7269, 0.3667], ["O", 0.973, 0.6257, 0.6949], ["O", 0.5973, 0.0407, 0.0798], ["O", 0.7305, 0.3541, 0.2954], ["Ta", 0.98, 0.4751, 0.7736], ["O", 0.2903, 0.955, 0.5626], ["Ta", 0.3539, 0.3087, 0.4187], ["La", 0.29, 0.004, 0.3718], ["O", 0.4821, 0.3709, 0.3127], ["Ta", 0.2504, 0.2258, 0.1266], ["O", 0.7913, 0.8552, 0.5411], ["Ta", 0.6979, 0.4607, 0.6303], ["O", 0.8374, 0.8667, 0.199], ["O", 0.6577, 0.577, 0.2275], ["O", 0.6282, 0.811, 0.1694], ["Ta", 0.944, 0.6825, 0.5393], ["O", 0.8534, 0.1523, 0.029], ["O", 0.2989, 0.2242, 0.2805], ["Ta", 0.9565, 0.6728, 0.0179], ["O", 0.7147, 0.3417, 0.5286], ["O", 0.0502, 0.3933, 0.6578], ["O", 0.1204, 0.3306, 0.1681], ["O", 0.0912, 0.5501, 0.0848], ["O", 0.0331, 0.572, 0.4813], ["O", 0.3271, 0.5424, 0.9477], ["O", 0.9513, 0.3119, 0.4443], ["La", 0.0814, 0.4648, 0.318], ["O", 0.0947, 0.6735, 0.2796], ["O", 0.6569, 0.3235, 0.0951], ["Ta", 0.4156, 0.635, 0.0391], ["O", 0.8062, 0.0993, 0.493], ["O", 0.6397, 0.7651, 0.7193], ["O", 0.5709, 0.4246, 0.7308], ["O", 0.1884, 0.3237, 0.4593], ["O", 0.8094, 0.0528, 0.8448], ["O", 0.2095, 0.1943, 0.6666], ["O", 0.0229, 0.8189, 0.0921]]}, "run_times": ["r²SCAN and HSE06 on the channel's crystal in our DFT code (4 atoms): 11 s on 16 vCPUs (Intel Xeon).", "melt, quench and vibrations of the glass with PET-MAD, 6 runs (99 atoms): 1,501 to 2,446 s each on 4 vCPUs (AMD EPYC).", "r²SCAN relaxation of the glass in our DFT code, 6 runs (99 atoms): 170 to 598 s each on 16 vCPUs (AMD EPYC, Intel Xeon).", "levels of the glass in our DFT code, once with HSE06 and twice with dielectric-dependent PBE0, 6 runs (99 atoms): 294 to 474 s each on 16 vCPUs (AMD EPYC, Intel Xeon).", "melt and quench of the insulator on the channel with PET-MAD, 10 runs (276 atoms): 881 to 4,053 s each on 16 vCPUs (AMD EPYC, Intel Xeon).", "r²SCAN relaxation of the stack in our DFT code, 10 runs (366 atoms): 393 to 1,112 s each on 16 vCPUs (AMD EPYC, Intel Xeon)."]}